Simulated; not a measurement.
{"formula": "RaIr4S8", "space_group": "C2/m", "property": "band gap", "method": {"name": "HSE06, without phonons or spin–orbit coupling, but for the values that name the coupling", "program": "dft", "known_error": "In our tests on nine compounds of Pd, Pt or Ir without moments, none an oxide, fluoride or chloride, HSE06 missed the measured gap by 0.3 eV on average, either way."}, "notes": ["In our tests on eight semiconductors of Ru or Ir, HSE06's gaps were 0.3 eV wider than measured on average, and r²SCAN's were the nearer in six.", "The change that spin–orbit coupling makes to the gap is from HSE06 made self-consistent with it.", "Coordinates of k are in the reciprocal axes of the conventional cell.", "The remaining notes are on the crystal's structure and ground state.", "Nearly all the compounds of Ra from which the hull is built are copies of like elements' compounds, so a missing competing phase is likelier than usual."], "structure": {"cell": {"a": 15.448, "b": 3.649, "c": 11.074, "beta": 128.69}, "sites": [["Ra", "2a", 0, 0, 0], ["Ir", "4i", 0.133, 0, 0.4675], ["Ir", "4i", 0.3359, 0, 0.1825], ["S", "4i", 0.0476, 0, 0.758], ["S", "4i", 0.2937, 0, 0.9308], ["S", "4i", 0.3342, 0, 0.6473], ["S", "4i", 0.3936, 0, 0.4278]], "relaxed_in": "r²SCAN", "starting_structure": "a guess, made by putting other elements into another crystal's structure, with its cell estimated from like compounds, by learned potentials and a fit to DFT's volumes"}, "values": {"band_gap_eV": 1.52, "gap_type": "indirect", "valence_top_at": "zone-boundary point k = (0, 0, 0.5)", "conduction_bottom_at": "Γ", "least_direct_gap_eV": 1.63, "least_direct_gap_at": "zone-boundary point k = (0, 0, 0.5)", "band_gap_with_spin_orbit_eV": 1.44, "least_direct_gap_with_spin_orbit_eV": 1.55}, "ground_state": {"method": "r²SCAN", "program": "dft", "energy_above_hull_meV_per_atom": 0, "band_gap_eV": 0.97, "band_gap_with_spin_orbit_eV": 0.91, "magnetic_order": "none"}, "run_times": {"this_property": ["HSE06 single point with band energies (13 atoms, 81 k-points, bands at 7 k-points): 26 s on 32 vCPUs (Intel Xeon).", "HSE06 single point with band energies (13 atoms, 24 k-points, bands at 2 k-points): 9 s on 16 vCPUs (AMD EPYC).", "HSE06+SOC single point with band energies (13 atoms, 24 k-points, bands at 2 k-points): 4.8 min on 32 vCPUs (Intel Xeon).", "Together these used 2.8 vCPU-hours."]}}